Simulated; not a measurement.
{"formula": "Cr5Al8", "space_group": "I-43m", "property": "orbital make-up of the electronic states", "method": {"name": "r²SCAN, with Löwdin's projections of the states", "program": "our DFT code", "known_error": "In our tests on 61 crystals, our DFT code and VASP agreed within 0.05 eV on a centre and 1 point on a share nine times in ten, but another choice of orbitals often changes a share by 10 to 60% of itself, and typically moves a centre by 0.1 eV, or by 0.3 for an early metal's d and 0.7 for a metal's p."}, "notes": ["Our DFT code projects the states on free atoms' orbitals, made orthogonal by Löwdin's method, and our own script averages over energy, so counts and shares are approximate.", "A shell's centre is the mean energy of the middle 80% of its filled states, over all its element's atoms, and its marks are the means around their 10% and 90% points. Its count includes its share of the bonds, so a formally empty shell has one too.", "Energies are from the Fermi level, and states are counted down to −17 eV. A shell may have gaps between its marks, so its centre is a mean and needn't be a level. Weight in a distant band can pull a mark far out, and the centre too.", "Densities of states are of both spins, and are converged to about 5%, except beside narrow peaks and in dips. Those at the Fermi level are averaged over about 0.1 eV, so beside a steep edge they take in its tail.", "The rest of the states lies in shells that aren't named, such as most elements' outer s, or in no orbital, as between the atoms. Most metals' empty p shells aren't projected on, so their neighbours' counts and shares take in part of that weight.", "The remaining notes are on the crystal's structure and ground state.", "r²SCAN puts the magnetic metals Cr, Fe and Co too low in energy beside many of their compounds, so one that has been made can seem unstable, most of all where that element is among its competing phases.", "r²SCAN can give a metal moments that are too large, or that the real one lacks, and can choose the wrong order.", "r²SCAN's large moments on Cr made several metals' volumes over 5% too large in our tests."], "values": {"filled_shells": {"Cr 3d": {"electrons_per_atom": 5.2, "centre_eV": -2.31, "lower_mark_eV": -4.4, "upper_mark_eV": -0.8}, "Al 3p": {"electrons_per_atom": 2.3, "centre_eV": -3.97, "lower_mark_eV": -7.9, "upper_mark_eV": -1.1}}, "states_at_the_fermi_level_per_eV_per_atom": 0.34, "mean_states_per_eV_per_atom_in_ranges_from_the_fermi_level": {"−1.5 to 0 eV": 0.47, "−0.3 to 0 eV": 0.48, "0 to 0.3 eV": 0.33, "0 to 1.5 eV": 0.63}, "shares_at_the_fermi_level_percent": {"Cr 3d": 63, "Al 3p": 23, "the rest": 13}, "states_at_the_fermi_level_per_eV_per_atom_of_its_element": {"Cr 3d": 0.56, "Al 3p": 0.13}}, "structure": {"cell": {"a": 9.129}, "sites": [["Cr", "8c", 0.1703, 0.1703, 0.1703], ["Cr", "12e", 0.3474, 0, 0], ["Al", "8c", 0.388, 0.388, 0.388], ["Al", "24g", 0.182, 0.182, 0.4718]], "relaxed_in": "r²SCAN", "starting_structure": "a calculated one from the Open Quantum Materials Database"}, "ground_state": {"method": "r²SCAN", "program": "our DFT code", "energy_above_hull_meV_per_atom": 61, "magnetic_order": "antiferromagnetic"}, "notes_on_the_results": {"notes": ["Within 1.5 eV of the Fermi level the density of states, per eV and atom and averaged over about 0.1 eV, is highest (1.12) at +0.85 eV. Within 1.5 eV of the Fermi level it is lowest (0.15) at +0.50 eV."]}, "run_times": {"this_property": ["Our DFT code, r²SCAN single point with density of states (52 atoms, 4×4×4 k-mesh, 8×8×8 k-mesh for the density of states, spin-polarised): 4.0 min on 16 vCPUs (Intel Xeon)."]}}